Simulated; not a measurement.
{"formula": "In5GaSn", "space_group": "Imma", "property": "plasma frequency and Fermi velocity", "method": {"name": "r²SCAN", "program": "The DFT code and BoltzTraP2 26.3.1", "known_error": "In our tests on 28 metals, its plasma frequencies missed the measured ones by 13% in the median and were mostly too high, most of all in the magnets Fe and FeSn, at 1.7 and 2.6 times the measured."}, "notes": ["BoltzTraP2 interpolated the bands from 15593 irreducible k-points. The sums over the Fermi surface are at 300 K, without spin–orbit coupling. The plasma frequency is Drude's, unscreened. All electrons are taken to have one mean free path λ, which isn't calculated. Correlations that make electrons heavier are left out.", "The remaining notes are on the crystal's structure and ground state.", "r²SCAN puts grey tin, the reference for Sn, about 0.1 eV per atom too far below white tin, the metal (against the real difference in Mehl et al., arXiv:2010.07168). So a metal's formation energy can be about 0.1 eV too high for each Sn atom, as our fit to measured intermetallics also finds, with a wide scatter. That changes its energy above the hull only where elemental Sn is a competing phase."], "values": {"plasma_frequency_eV": 6.34, "rms_fermi_velocity_1e5_m_per_s": 9.14, "resistivity_times_mean_free_path_1e-16_ohm_m2": 12.0, "lowest_plasma_frequency_eV": 5.7, "highest_plasma_frequency_eV": 7.0, "resistivity_times_mean_free_path_along_best_axis_1e-16_ohm_m2": 10.2, "resistivity_times_mean_free_path_along_worst_axis_1e-16_ohm_m2": 14.6}, "structure": {"cell": {"a": 5.319, "b": 10.635, "c": 12.843}, "sites": [["In", "4e", 0, 0.25, 0.0404], ["In", "8h", 0, 0.0732, 0.8334], ["In", "8h", 0, 0.0707, 0.3983], ["Ga", "4c", 0.25, 0.25, 0.25], ["Sn", "4e", 0, 0.25, 0.6179]], "relaxed_in": "r²SCAN", "starting_structure": "a calculated one from the Alexandria database"}, "ground_state": {"method": "r²SCAN", "program": "dft", "energy_above_hull_meV_per_atom": 94, "magnetic_order": "none"}, "notes_on_the_results": {"notes": ["The plasma frequency is 7.00 eV along a, 6.25 along b and 5.70 along c, with a root mean square of 6.34. On their own k-mesh, these sums have 0.48 states per eV and atom at the Fermi level.", "The resistivity times λ is 10.2 × 10⁻¹⁶ Ω m² along a, 12.1 along b and 14.6 along c, with a harmonic mean of 12.0."]}, "run_times": {"this_property": ["r²SCAN single point with band energies, 25 runs (14 atoms, 135 k-points): from 12 s (bands at 114 k-points) to 3.8 min (bands at 1,584 k-points) on 16 vCPUs, summing to 33 min.", "BoltzTraP2, band interpolation and Boltzmann transport, 5 runs (14 atoms): from 6 s (9 bands, 54 irreducible k-points) to 28 s (10 bands, 1,976 irreducible k-points) on 4 vCPUs (Intel Xeon), summing to 72 s.", "BoltzTraP2, band interpolation and Boltzmann transport, 2 runs (14 atoms, 10 bands): 2.8 min (6,336 irreducible k-points) and 16 min (15,593 irreducible k-points) on 32 vCPUs (Intel Xeon).", "Together these used 19 vCPU-hours."]}}